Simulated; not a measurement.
{"formula": "NiRh3Zn2", "space_group": "Cmmm", "property": "plasma frequency and Fermi velocity", "method": {"name": "r²SCAN", "program": "The DFT code and BoltzTraP2 26.3.1", "known_error": "In our tests on 28 metals, its plasma frequencies missed the measured ones by 13% in the median and were mostly too high, most of all in the magnets Fe and FeSn, at 1.7 and 2.6 times the measured."}, "notes": ["BoltzTraP2 interpolated the bands from 1530 irreducible k-points. The sums over the Fermi surface are at 300 K, without spin–orbit coupling. The plasma frequency is Drude's, unscreened. All electrons are taken to have one mean free path λ, which isn't calculated. Correlations that make electrons heavier are left out.", "These are the figures of the magnetic order that is given, and can change much with that order.", "The remaining notes are on the crystal's structure and ground state.", "r²SCAN can give a metal moments that are too large, or that the real one lacks, and can choose the wrong order."], "values": {"plasma_frequency_eV": 4.97, "rms_fermi_velocity_1e5_m_per_s": 5.06, "resistivity_times_mean_free_path_1e-16_ohm_m2": 11.3, "lowest_plasma_frequency_eV": 4.58, "highest_plasma_frequency_eV": 5.28, "resistivity_times_mean_free_path_along_best_axis_1e-16_ohm_m2": 10.2, "resistivity_times_mean_free_path_along_worst_axis_1e-16_ohm_m2": 12.8, "spin_polarisation_of_current_percent": 44}, "structure": {"cell": {"a": 4.188, "b": 12.581, "c": 5.945}, "sites": [["Ni", "4i", 0, 0.1648, 0], ["Rh", "4k", 0, 0, 0.2473], ["Rh", "8n", 0, 0.3312, 0.2434], ["Zn", "2b", 0.5, 0, 0], ["Zn", "2c", 0.5, 0, 0.5], ["Zn", "4j", 0, 0.1666, 0.5]], "relaxed_in": "r²SCAN", "starting_structure": "a calculated one from the Alexandria database"}, "ground_state": {"method": "r²SCAN", "program": "dft", "energy_above_hull_meV_per_atom": 29, "magnetic_order": "ferromagnetic"}, "notes_on_the_results": {"notes": ["The plasma frequency is 5.28 eV along a, 5.01 along b and 4.58 along c, with a root mean square of 4.97.", "The resistivity times λ is 10.2 × 10⁻¹⁶ Ω m² along a, 11.3 along b and 12.8 along c, with a harmonic mean of 11.3.", "The mean plasma frequency is 4.21 eV for the majority spin and 2.63 eV for the minority spin, which add in squares. In these sums the two spins have 0.24 and 0.24 states per eV and atom, with root-mean-square velocities of 6.08 and 3.79 × 10⁵ m/s. With one relaxation time, the current's spin polarisation is 44%, in favour of the majority spin."]}, "run_times": {"this_property": ["r²SCAN single point with band energies, 11 runs (12 atoms, 576 k-points, spin-polarised): from 22 s (bands at 99 k-points) to 88 s (bands at 320 k-points) on 16 vCPUs, summing to 7.2 min.", "BoltzTraP2, band interpolation and Boltzmann transport, 4 runs (12 atoms, 18 bands): from 11 s (99 irreducible k-points) to 26 s (1,530 irreducible k-points) on 4 vCPUs (AMD EPYC), summing to 73 s.", "Together these used 2.0 vCPU-hours."]}}